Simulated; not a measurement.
{"material": "amorphous Zn₈₀Sn₂₀ oxide", "family": "amorphous oxide semiconductors", "design": {"base": "Zn", "second": "Sn", "second_percent": 20, "third": null, "third_percent": 0, "fourth": null, "fourth_percent": 0}, "nominal_atomic_percent": {"O": 54.55, "Sn": 9.09, "Zn": 36.36}, "method": "One cell of this glass, which learned potentials quenched from the melt and DFT then relaxed. One cell's values scatter about the glass's. Springs kept the hot anions from pairing. So fast a quench leaves more disorder than a real glass has, and the composition may really crystallise or unmix. VASP then calculated the cells in r²SCAN+rVV10 at one k-point, without spin. A cell counts as relaxed if no force is over 0.15 eV/Å. A learned potential proposes how the ions follow a strain or a field, and directions in which it slides are pinned. That can leave one cell's modulus a fifth too high. The moduli are Voigt's averages, an upper bound. Neighbours are counted within 1.32 times the cation's usual distance to its three nearest anions, and their means are over the cations. The mean bond length averages each kind of bond's median. The formation energy is from the elements' crystals and molecules, whose runs had their own cutoff and k-meshes, with no correction. The electrons' responses are plain r²SCAN's. ε∞ is from our DFT code, by perturbation theory on a 3×3×3 mesh, with the cells as VASP had relaxed them. The ions' part of κ is VASP's, with Born charges from a finite field at one k-point. The spectrum is VASP's, of independent electrons on a 3×3×3 mesh, with the empty bands raised by HSE06's shift. Tauc's line is fitted where α is 30,000 to 200,000 per cm, and no gap is given where it ends well below the cells' lowest transitions. The index is at 633 nm, from our DFT code's ε∞, with that spectrum's dispersion.", "check_against_measurements": {"summary": "Against measurements on dense films and bulk glasses of oxides and oxynitrides, this method's mean error, and its root-mean-square error in a change, were: density 1% low and 5% (45 cases); Young's modulus 18% low and 21% (29 cases); index 1% high and 3% (34 cases); dielectric constant κ 3% low and 37% (76 cases); Tauc gap 13% low and 23% (31 cases, and 1 with no value). Over amorphous materials of all sorts, they were 1% high and 2% for 50 bond lengths, and 1% high and 13% for 53 coordination numbers. No formation energy or thermal conductivity was compared. Those cases had ε∞ from VASP's finite field at one k-point, so the index and κ with our DFT code's ε∞ haven't been compared with measurements.", "properties": {"density": {"bar": "met", "least_change_taken_as_resolved": "12%"}, "Young's modulus": {"bar": "missed, with an error in a change of 21% (23% among films), against a bar of 11% and 64% for predicting no change", "least_change_taken_as_resolved": "26%"}, "refractive index": {"bar": "missed, with an error in a change of 4.1% among films, against a bar of 3.5% and 19% for predicting no change", "least_change_taken_as_resolved": "7%"}, "dielectric constant κ": {"bar": "missed, with an error in a change of 37% (45% among films), against a bar of 15% and 90% for predicting no change", "least_change_taken_as_resolved": "57%"}, "mean bond length": {"bar": "missed, with an error in a change of 2.7% among films, against a bar of 2% and 22% for predicting no change", "least_change_taken_as_resolved": "4%"}, "mean coordination number": {"bar": "missed, with an error in a change of 13% (15% among films), against a bar of 10% and 69% for predicting no change", "least_change_taken_as_resolved": "17%"}}}, "atoms_in_the_cell": {"O": 54, "Sn": 9, "Zn": 36}, "density_g_per_cm3": 5.842, "youngs_modulus_gpa": 97.632, "mean_coordination": 4.533, "mean_bond_length_angstrom": 2.008, "formation_energy_ev_per_atom": -1.596, "static_dielectric_constant": 14.772, "refractive_index": 2.14, "bulk_modulus_gpa": 106.343, "shear_modulus_gpa": 36.241, "electronic_dielectric_constant": 4.288, "hse06_gap_between_levels_at_gamma_ev": 2.206, "failures": [], "structure_from_the_learned_potential": {"cubic_cell_side_angstrom": 10.719, "positions_angstrom": {"O": [[8.644, 3.119, 5.384], [9.476, 10.041, 0.749], [4.136, 8.477, 2.579], [4.541, 6.331, 6.561], [5.692, 0.688, 7.898], [6.062, 6.191, 8.928], [1.125, 9.967, 3.3], [2.595, 7.558, 8.606], [5.963, 8.424, 5.18], [9.351, 4.71, 2.467], [4.83, 5.97, 1.207], [10.661, 4.481, 10.41], [6.092, 8.83, 7.853], [7.87, 7.02, 0.562], [2.836, 4.576, 9.2], [1.016, 0.147, 5.737], [9.572, 1.045, 7.636], [8.535, 1.984, 0.604], [3.767, 9.467, 6.549], [7.718, 10.471, 5.778], [5.953, 3.788, 4.257], [1.296, 10.03, 8.584], [2.354, 6.613, 0.724], [10.375, 5.345, 5.605], [8.459, 9.769, 9.075], [2.181, 7.669, 4.53], [2.019, 9.556, 0.768], [6.987, 1.398, 3.159], [6.528, 0.297, 0.368], [3.077, 1.72, 9.723], [4.435, 6.043, 3.882], [10.293, 7.119, 9.34], [4.877, 8.687, 10.378], [7.614, 5.829, 6.508], [10.254, 8.461, 6.58], [5.208, 3.624, 6.935], [0.441, 1.512, 9.944], [9.254, 0.251, 3.513], [2.368, 3.448, 0.965], [5.344, 3.065, 1.652], [10.418, 7.443, 1.535], [2.502, 4.856, 6.108], [3.498, 3.066, 4.133], [9.212, 7.763, 4.08], [0.605, 3.096, 7.733], [2.714, 1.758, 7.0], [7.013, 9.256, 2.502], [8.422, 4.014, 8.566], [5.671, 3.15, 9.55], [1.654, 5.403, 3.132], [7.088, 6.105, 3.299], [0.741, 2.74, 4.195], [4.128, 0.69, 2.084], [4.777, 0.634, 4.914]], "Sn": [[4.375, 4.596, 5.342], [0.867, 0.974, 7.622], [5.747, 10.177, 6.297], [8.778, 6.687, 2.373], [6.479, 4.418, 8.257], [8.038, 0.243, 1.839], [1.475, 3.232, 9.75], [3.018, 6.766, 2.645], [5.107, 1.98, 3.432]], "Zn": [[0.755, 8.219, 8.163], [5.75, 4.856, 2.488], [2.869, 10.028, 2.55], [7.491, 4.712, 4.947], [2.972, 8.176, 10.514], [3.929, 7.838, 5.434], [0.531, 6.285, 0.268], [9.468, 3.58, 0.947], [3.589, 5.01, 0.168], [3.855, 2.13, 0.713], [1.301, 5.981, 4.981], [9.382, 0.665, 9.854], [8.956, 8.354, 10.341], [5.309, 9.739, 1.324], [6.599, 2.317, 0.237], [6.312, 7.135, 7.021], [2.034, 3.543, 2.88], [5.997, 7.006, 10.685], [1.926, 0.197, 10.222], [4.392, 2.096, 8.185], [1.686, 3.14, 5.95], [4.187, 8.654, 8.316], [3.003, 0.342, 5.694], [0.693, 8.95, 4.994], [8.016, 9.254, 4.264], [9.378, 3.006, 7.183], [6.526, 10.231, 9.253], [3.067, 5.84, 7.799], [8.14, 1.411, 4.745], [10.011, 4.059, 4.195], [0.256, 9.284, 1.713], [9.247, 6.865, 5.88], [5.883, 7.703, 3.385], [8.984, 9.904, 7.212], [9.488, 5.484, 8.961], [0.306, 0.881, 3.996]]}}, "structure_relaxed_by_dft": {"cubic_cell_side_angstrom": 10.68, "positions_angstrom": {"O": [[8.625, 3.107, 5.327], [9.442, 9.985, 0.733], [3.977, 8.394, 2.634], [4.503, 6.35, 6.421], [5.698, 0.747, 7.843], [6.029, 6.233, 8.78], [1.1, 9.909, 3.29], [2.637, 7.514, 8.627], [5.917, 8.423, 5.086], [9.264, 4.688, 2.504], [5.111, 5.895, 0.999], [10.651, 4.478, 10.412], [6.092, 8.837, 7.784], [8.02, 6.971, 0.516], [2.868, 4.575, 9.217], [0.94, 0.119, 5.719], [9.524, 1.1, 7.603], [8.516, 1.983, 0.617], [3.744, 9.458, 6.566], [7.676, 10.432, 5.743], [5.919, 3.783, 4.188], [1.282, 10.001, 8.551], [2.43, 6.48, 0.845], [10.242, 5.267, 5.763], [8.417, 9.788, 9.032], [2.039, 7.627, 4.653], [2.037, 9.47, 0.745], [6.941, 1.345, 3.166], [6.491, 0.338, 0.355], [3.089, 1.708, 9.658], [4.289, 5.929, 3.693], [10.333, 7.12, 9.363], [4.907, 8.683, 10.333], [7.498, 5.752, 6.449], [10.158, 8.399, 6.624], [5.172, 3.652, 6.87], [0.466, 1.508, 9.966], [9.202, 0.206, 3.476], [2.395, 3.422, 0.977], [5.324, 3.022, 1.62], [10.571, 7.349, 1.732], [2.512, 4.796, 6.142], [3.455, 3.035, 4.129], [9.204, 7.771, 4.135], [0.657, 3.094, 7.728], [2.717, 1.7, 6.952], [6.955, 9.174, 2.423], [8.422, 4.044, 8.539], [5.681, 3.206, 9.466], [1.443, 5.32, 3.316], [7.078, 6.127, 3.305], [0.737, 2.701, 4.172], [4.116, 0.653, 2.057], [4.699, 0.608, 4.862]], "Sn": [[4.345, 4.602, 5.261], [0.854, 0.984, 7.591], [5.707, 10.185, 6.26], [8.796, 6.691, 2.394], [6.497, 4.454, 8.143], [7.994, 0.232, 1.814], [1.495, 3.232, 9.727], [2.684, 6.791, 2.815], [5.076, 1.968, 3.405]], "Zn": [[0.809, 8.183, 8.129], [5.765, 4.84, 2.416], [2.832, 10.017, 2.55], [7.495, 4.678, 4.834], [3.053, 8.039, 10.572], [3.847, 7.896, 5.419], [0.595, 6.279, 0.293], [9.457, 3.573, 0.977], [3.723, 4.952, 0.202], [3.872, 2.087, 0.677], [1.223, 5.93, 5.217], [9.354, 0.725, 9.79], [8.97, 8.378, 10.232], [5.269, 9.721, 1.319], [6.605, 2.358, 0.182], [6.266, 7.158, 6.899], [2.011, 3.531, 2.852], [6.145, 7.018, 10.539], [1.954, 0.172, 10.178], [4.385, 2.145, 8.123], [1.772, 3.057, 5.864], [4.196, 8.655, 8.335], [2.918, 0.279, 5.622], [0.437, 8.89, 4.911], [7.831, 9.154, 4.244], [9.412, 3.11, 7.117], [6.493, 10.241, 9.21], [3.166, 5.801, 7.804], [8.131, 1.392, 4.726], [10.04, 4.087, 4.194], [0.264, 9.259, 1.664], [9.135, 6.828, 5.954], [5.721, 7.593, 3.295], [8.939, 9.908, 7.175], [9.474, 5.49, 9.032], [0.265, 0.868, 3.972]]}}, "run_times": ["r²SCAN response to a field in our DFT code, 4 runs (99 atoms): 26 to 32 s each on one H100."]}